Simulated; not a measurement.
{"formula": "NbNi15Ge4", "space_group": "P4/mmm", "property": "orbital make-up of the electronic states", "method": {"name": "r²SCAN, with Löwdin's projections of the states", "program": "our DFT code", "known_error": "In our tests on 61 crystals, our DFT code and VASP agreed within 0.05 eV on a centre and 1 point on a share nine times in ten, but another choice of orbitals often changes a share by 10 to 60% of itself, and typically moves a centre by 0.1 eV, or by 0.3 for an early metal's d and 0.7 for a metal's p."}, "notes": ["Our DFT code projects the states on free atoms' orbitals, made orthogonal by Löwdin's method, and our own script averages over energy, so counts and shares are approximate.", "A shell's centre is the mean energy of the middle 80% of its filled states, over all its element's atoms, and its marks are the means around their 10% and 90% points. Its count includes its share of the bonds, so a formally empty shell has one too.", "Energies are from the Fermi level, and states are counted down to −12 eV, or −17 for Nb 4d, Ge 4s and Ge 4p. A shell may have gaps between its marks, so its centre is a mean and needn't be a level. Weight in a distant band can pull a mark far out, and the centre too.", "Densities of states are of both spins, and are converged to about 5%, except beside narrow peaks and in dips. Those at the Fermi level are averaged over about 0.1 eV, so beside a steep edge they take in its tail.", "The rest of the states lies in shells that aren't named, such as most elements' outer s, or in no orbital, as between the atoms. Most metals' empty p shells aren't projected on, so their neighbours' counts and shares take in part of that weight."], "structure": {"cell": {"a": 3.561, "c": 17.718}, "sites": [["Nb", "1a", 0, 0, 0], ["Ni", "1c", 0.5, 0.5, 0], ["Ni", "2e", 0, 0.5, 0.5], ["Ni", "2h", 0.5, 0.5, 0.2025], ["Ni", "2h", 0.5, 0.5, 0.4006], ["Ni", "4i", 0, 0.5, 0.1031], ["Ni", "4i", 0, 0.5, 0.3018], ["Ge", "2g", 0, 0, 0.2054], ["Ge", "2g", 0, 0, 0.4018]], "relaxed_in": "r²SCAN", "starting_structure": "a calculated one from the Alexandria database"}, "values": {"filled_shells": {"Nb 4d": {"electrons_per_atom": 4.4, "centre_eV": -3.89, "lower_mark_eV": -5.7, "upper_mark_eV": -1.6}, "Ni 3d": {"electrons_per_atom": 8.9, "centre_eV": -2.21, "lower_mark_eV": -4.2, "upper_mark_eV": -0.8}, "Ge 4s": {"electrons_per_atom": 1.5, "centre_eV": -9.99, "lower_mark_eV": -11.9, "upper_mark_eV": -3.8}, "Ge 4p": {"electrons_per_atom": 3.1, "centre_eV": -5.08, "lower_mark_eV": -7.4, "upper_mark_eV": -2.4}}, "states_at_the_fermi_level_per_eV_per_atom": 0.21, "mean_states_per_eV_per_atom_in_ranges_from_the_fermi_level": {"−1.5 to 0 eV": 1.58, "−0.3 to 0 eV": 0.4, "0 to 0.3 eV": 0.33, "0 to 1.5 eV": 0.58}, "shares_at_the_fermi_level_percent": {"Ni 3d": 79, "Ge 4p": 13, "Nb 4d": 3, "the rest": 4}, "states_at_the_fermi_level_per_eV_per_atom_of_its_element": {"Nb 4d": 0.11, "Ni 3d": 0.23, "Ge 4s": 0.002, "Ge 4p": 0.14}}, "ground_state": {"method": "r²SCAN", "program": "our DFT code", "energy_above_hull_meV_per_atom": 4, "magnetic_order": "none"}, "notes_on_the_results": {"notes": ["Within 1.5 eV of the Fermi level the density of states, per eV and atom and averaged over about 0.1 eV, is highest (3.04) at −1.35 eV. Within 1.5 eV of the Fermi level it is lowest (0.21) at the Fermi level."]}, "run_times": {"this_property": ["Our DFT code, r²SCAN single point with density of states (20 atoms, 300 k-points, 1,296-point k-mesh for the density of states): 72 s on 16 vCPUs (Intel Xeon)."]}}